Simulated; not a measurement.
{"fragment": "Ni(tmeda)(C2H4)Cl", "formula": "NiC8H20N2Cl", "abbreviations": {"tmeda": "tetramethylethylenediamine, C6H16N2"}, "face": "NiAl(100)", "about": "Part of a network of reactions for the thermal atomic layer deposition of NiAl on itself. The slab was cut from the crystal at rev-vdW-DF2's lattice (a = 2.881 Å), and is 8.6 Å thick, with its lowest 57% of atoms held and Al outermost. In rev-vdW-DF2 its surface energy is 26% above that of the lowest face that was tried, (110), at chemical potentials midway between those of the film's equilibria with its two neighbouring solids. In rev-vdW-DF2's tests of this slab with Cl, CO and an adatom, a finer k-mesh than the energies' moved an energy of adsorption by up to 0.02 eV (1.4%), a wider cell (where the site was the same) by 0.007 eV (0.4%), and more held layers by 0.03 eV (1.9%), where the percentages are of those energies' mean size.", "method": "Plane-wave PAW DFT. rev-vdW-DF2 made the structures and vibrations, from starts that learned potentials proposed, and r²SCAN+rVV10, optB88-vdW and RPBE are single points on those structures. optB88-vdW is close kin to rev-vdW-DF2, so their agreement shows little, and RPBE has no dispersion, so it binds large fragments too weakly. A star marks what is adsorbed. Each fragment is alone in its cell on a clean face, where a film that grows is crowded and rough. Energies are electronic, with no zero-point energy unless they say so. The slab is Al72Ni54, with its lowest 72 atoms held, in a cell of 1.49 nm² by 27.5 Å, with a dipole correction. Its k-mesh is 2×2 shifted for structures and 3×3 shifted for energies, which are extrapolated from a Gaussian smearing of 0.2 eV. Each energy had a search for lower electronic states. rev-vdW-DF2's also tested for a magnet, and the other methods have spin only where it found one. Free molecules and solids were relaxed in rev-vdW-DF2 too, in cells and meshes of their own, and each method has one cutoff for them and the slab. Atoms count as bonded within 1.22 times the sum of their covalent radii plus 0.1 Å, and hollows of different stacking aren't told apart. Wavenumbers are with the slab held still, so by the reduced mass the stretch of a bond to one of its atoms is too low, by up to about half where that atom is much the lighter.", "search": "The learned potential PET-MAD relaxed 112 starts, which were made by docking it at random sites. It then tried 96 changes to the lowest. Another learned potential relaxed 144 more starts. DFT relaxed 5 of the proposed structures.", "known_errors": ["Against 9 binding energies of H, O and small molecules on Ru, Rh and Ir, derived from measurements, the mean absolute error was 0.33 eV (29% of the mean size) in rev-vdW-DF2, 0.49 (43%) in r²SCAN+rVV10, 0.33 (29%) in optB88-vdW and 0.29 (25%) in RPBE. In rev-vdW-DF2, all of them were too strong. RPBE's error is mostly that of NH₃ and two alkanes, which it binds too weakly or not at all. In rev-vdW-DF2, 7 differences between them of over 0.2 eV (0.61 on average) were 25% off, and 100% had the right sign. So rev-vdW-DF2 missed our pass mark (0.2 eV and 25%, with differences under 50% off and 85% right in sign). Trends between faces are barely tested. No measured case had a halogen, a precursor or a large ligand, or was on Mo or a compound.", "In all 26 whole reactions that were checked against tabulated enthalpies (of metal halides, carbonyls and RuO₄), all four methods put the way from the gaseous precursor to the film too far uphill, by a mean 1.6 to 1.9 eV a molecule (47% to 57% of the mean size). Their spread doesn't show this error, and how it's shared among the steps is unknown.", "A random 75 early fragments were searched again, about three times as hard and from another seed. In rev-vdW-DF2 that found a state over 0.1 eV lower (3% of a mean formation energy) in 6 of them, by at most 0.8 eV. The larger ones among them had had about 50 to 65 starts on PET-MAD, where later ones have 112."], "first_starts_that_became_something_else_on_PET-MAD": {"Ni(tmeda)(C2H4)* + Cl*": 22, "Ni(C2H4)Cl* + tmeda*": 15, "Ni(C2H4)* + tmeda* + Cl*": 13, "Ni(tmeda)* + C2H4* + Cl*": 4, "others": 1}, "formation_energy_eV": {"reaction": "Ni(solid) + 8 CH4(g) + 2 NH3(g) + HCl(g) → Ni(tmeda)(C2H4)Cl* + 9.5 H2(g)", "rev-vdW-DF2": 4.1, "r²SCAN+rVV10": 4.74, "optB88-vdW": 3.75, "RPBE": 7.87, "range": "4.12 eV, 81% of their mean size (0.99 eV without RPBE)", "signs": "agree"}, "in_rev-vdW-DF2": {"bonded": "Ni to 2 Al; C to 1 Al; Cl to 2 Al", "bonds_to_the_slab_Å": {"Ni1–Al(s)": [2.46, 2.46], "C2–Al(s)": [2.0], "Cl32–Al(s)": [2.46, 2.48]}, "own_bonds_Å": {"Ni1–C5": 1.94, "C2–C5": 1.52, "C8–N12": 1.48, "N12–C13": 1.47, "N12–C17": 1.48, "C17–C20": 1.52, "C20–N23": 1.48, "N23–C24": 1.47, "N23–C28": 1.47, "Ni1–Cl32": 2.4}, "bader_charge_e": -2.0, "bader_charges_e": {"Ni1": -0.26, "C2": -0.63, "C5": -0.15, "C8": 0.3, "N12": -0.93, "C13": 0.32, "C17": 0.32, "C20": 0.32, "N23": -0.93, "C24": 0.3, "C28": 0.31, "Cl32": -0.83}, "work_function_eV": {"clean": 4.24, "with_it": 3.12}, "largest_move_of_a_slab_atom_Å": 0.15, "poses_and_their_eV_above_it_on_the_structures_mesh": [["Ni to 2 Al; C to 1 Al; Cl to 2 Al", 0.0], ["Ni to 4 Al; C to 2 Al; C to 1 Al; Cl to 1 Al", 0.4]], "structure_Å": "Ni1 0.00 0.00 2.13; C2 1.21 -2.82 2.04; H3 0.29 -3.24 2.46; H4 2.05 -3.40 2.48; C5 1.37 -1.35 2.38; H6 2.33 -0.96 1.93; H7 1.52 -1.21 3.47; C8 -2.73 -0.74 3.79; H9 -2.93 -1.51 3.02; H10 -3.28 -1.01 4.71; H11 -3.11 0.22 3.43; N12 -1.28 -0.67 4.04; C13 -0.88 -1.97 4.60; H14 -1.16 -2.77 3.90; H15 0.21 -2.02 4.76; H16 -1.39 -2.15 5.57; C17 -0.99 0.42 5.00; H18 -1.35 0.13 6.01; H19 -1.57 1.30 4.69; C20 0.49 0.76 5.08; H21 0.65 1.44 5.94; H22 1.08 -0.14 5.28; N23 1.00 1.38 3.84; C24 0.61 2.80 3.78; H25 1.12 3.37 4.59; H26 0.92 3.23 2.81; H27 -0.47 2.93 3.89; C28 2.47 1.33 3.81; H29 2.90 1.89 4.67; H30 2.83 1.79 2.88; H31 2.82 0.29 3.85; Cl32 -1.68 1.70 1.92; Al(s) 1.14 0.75 0.08; Al(s) -0.76 -1.13 0.09; Al(s) 1.23 -3.21 0.07; Al(s) -2.86 0.87 -0.09; Al(s) -0.87 2.88 -0.09"}, "doubts": ["Some of these results are doubtful; see the notes after them."], "notes_on_the_results": {"doubts": ["In DFT 2 of its 5 starts didn't stay whole, and the lowest of those became Ni(tmeda)Cl* + C2H4*, so this minimum may be a high and short-lived one, whose energy is no guide to how strongly the face binds it."]}, "run_times": ["a search for a fragment's poses with the learned potential PET-MAD (158 atoms): 2,065 s on 16 vCPUs (AMD EPYC).", "relaxations with a learned potential, and not DFT (158 atoms): 31 s on one shared H100.", "rev-vdW-DF2 relaxation of a slab, 6 runs (126 to 158 atoms): 69 to 808 s each on 16 vCPUs (AMD EPYC, Intel Xeon).", "rev-vdW-DF2 single point on a slab, with a search for lower electronic states, 2 runs (126 atoms): 41 to 721 s each on 16 vCPUs (AMD EPYC).", "r²SCAN+rVV10 single point on a slab, with a search for lower electronic states, 2 runs (126 to 158 atoms): 282 to 311 s each on 16 vCPUs (AMD EPYC, Intel Xeon).", "optB88-vdW single point on a slab, with a search for lower electronic states, 2 runs (126 to 158 atoms): 77 to 259 s each on 16 vCPUs (AMD EPYC, Intel Xeon).", "RPBE single point on a slab, with a search for lower electronic states, 2 runs (126 to 158 atoms): 196 to 307 s each on 16 vCPUs (Intel Xeon).", "a run of the DFT code that needed more memory (158 atoms): 1,388 s on 16 vCPUs (AMD EPYC).", "rev-vdW-DF2 single point on a slab, with a search for lower electronic states (158 atoms): 288 s on 32 vCPUs (AMD EPYC).", "rev-vdW-DF2 force constants of an adsorbate by finite differences in the DFT code, 6 runs (158 atoms): 817 to 3,637 s each on 16 vCPUs (AMD EPYC, Intel Xeon)."]}